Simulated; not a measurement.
{"material": "amorphous Sn₀.₆Zn₀.₄O₁.₆ on Si", "family": "amorphous insulators on silicon, germanium and other cubic channels", "design": {"channel": "Si", "host": "Sn", "guest": "Zn", "share": 0.4, "nitrogen": 0}, "what": "one cell of amorphous Sn₀.₆Zn₀.₄O₁.₆", "formula": "Sn27Zn18O72", "method": "Quenched from the melt with the learned potential PET-MAD, which also gave the vibrations, and relaxed with its cell in r²SCAN (our DFT code). The gap with vibrations is from one snapshot, so its difference from the gap at rest is noisy. A gap is at Γ. It passes over one filled level for every 20 anions, and up to as many empty ones that are spread over fewer than ten atoms. The optical permittivity is from r²SCAN in VASP.", "check_against_measurements": {"summary": "This method failed its check, against internal photoemission from one group on 12 channels and photoemission from seven groups on silicon. Between channels, a change in the insulator's conduction edge over the channel's valence edge was 0.68 eV off (root mean square), where 0.5 was allowed and predicting no change gives 0.70. A change of insulator was 0.69 eV off for electrons, against 0.64, and 0.87 for holes, against 0.92. Without silica, both were about twice as far off as predicting no change. Against internal photoemission, the conduction edges of insulators other than silica lay 0.5 eV too low on silicon, on average, and 0.5 eV too high on germanium. Barriers for holes were 0.7 eV too high on average, and Al₂O₃'s and HfO₂'s on silicon 0.9 to 2.3 eV too high. Nine of the alloy channels weren't compared, SiGe among them. The channel's gap, which the barrier for electrons subtracts, is unchecked, as are the density, the permittivity and the bonds.", "properties": {}}, "caveats": ["By our own rule, a cell is partly crystallised if its cations' strongest Bragg peak is over half a perfect crystal's. Glassy ones have 0.15 to 0.4 of it, and some lie between.", "The hybrid's gaps of these glasses can miss those of real films by about 2 eV either way. Silica's is 9.9 eV against a measured 8.9 (Afanas'ev and Stesmans, 2000)."], "quench_ps": 14.7, "partly_crystallised": false, "density_g_cm3": 5.975, "optical_permittivity_zz": 4.086, "gap_ev": {"r2scan": 1.397, "hse06": 2.487, "dielectric_dependent_pbe0": 3.164, "dielectric_dependent_pbe0_with_vibrations": 3.05}, "cations": {"Sn": {"anions_around": 5.704, "median_bond_angstrom": 2.053}, "Zn": {"anions_around": 4.278, "median_bond_angstrom": 2.024}}, "largest_force_left_ev_angstrom": 0.048, "structure_from_learned_potential": {"lattice_angstrom": [[11.56, 0.0, 0.0], [0.0, 11.56, 0.0], [0.0, 0.0, 11.56]], "sites_fractional": [["Sn", 0.0167, 0.4576, 0.4683], ["O", 0.4356, 0.7278, 0.1572], ["Sn", 0.168, 0.4847, 0.9123], ["O", 0.3667, 0.3515, 0.3265], ["O", 0.3322, 0.3931, 0.5579], ["O", 0.1738, 0.8611, 0.0874], ["O", 0.5646, 0.5564, 0.1223], ["Sn", 0.099, 0.4893, 0.1973], ["O", 0.565, 0.7892, 0.3866], ["Sn", 0.5264, 0.6866, 0.0041], ["O", 0.8275, 0.4807, 0.786], ["O", 0.9568, 0.386, 0.3023], ["O", 0.2798, 0.4999, 0.7792], ["O", 0.601, 0.7251, 0.6442], ["Zn", 0.2886, 0.0373, 0.6299], ["O", 0.8574, 0.5171, 0.4864], ["O", 0.6712, 0.6585, 0.8923], ["O", 0.086, 0.5349, 0.6094], ["O", 0.4331, 0.272, 0.8245], ["O", 0.0307, 0.6485, 0.1743], ["O", 0.7015, 0.0791, 0.1351], ["O", 0.8347, 0.9475, 0.7061], ["O", 0.352, 0.0889, 0.4614], ["O", 0.4694, 0.2742, 0.1022], ["O", 0.8253, 0.5462, 0.0562], ["Sn", 0.8576, 0.688, 0.1711], ["Zn", 0.0916, 0.7211, 0.0262], ["O", 0.8683, 0.7215, 0.7582], ["Sn", 0.263, 0.5471, 0.6123], ["Sn", 0.7289, 0.3483, 0.812], ["Zn", 0.0166, 0.2765, 0.9563], ["O", 0.1417, 0.5117, 0.3681], ["Zn", 0.3271, 0.5239, 0.3439], ["O", 0.7678, 0.817, 0.5155], ["O", 0.2762, 0.501, 0.1811], ["O", 0.8739, 0.1235, 0.2853], ["Sn", 0.7027, 0.1652, 0.3015], ["Zn", 0.2339, 0.8199, 0.4762], ["O", 0.512, 0.24, 0.5877], ["O", 0.8834, 0.7338, 0.3398], ["O", 0.5324, 0.1555, 0.3437], ["Sn", 0.6981, 0.4441, 0.1166], ["Sn", 0.9304, 0.1641, 0.4793], ["O", 0.2868, 0.361, 0.9824], ["Zn", 0.2219, 0.0715, 0.3493], ["O", 0.4683, 0.9601, 0.2395], ["O", 0.2969, 0.6553, 0.4686], ["O", 0.4363, 0.5918, 0.6416], ["Zn", 0.8611, 0.6792, 0.5038], ["O", 0.9272, 0.9877, 0.4672], ["Sn", 0.0451, 0.6908, 0.7097], ["O", 0.3657, 0.9779, 0.0221], ["O", 0.6822, 0.9871, 0.3416], ["Sn", 0.0139, 0.2234, 0.2338], ["Sn", 0.8217, 0.8914, 0.3658], ["Sn", 0.5065, 0.9724, 0.4168], ["Zn", 0.7894, 0.4192, 0.366], ["Sn", 0.8754, 0.0561, 0.1035], ["Sn", 0.4712, 0.9322, 0.8831], ["O", 0.1473, 0.3174, 0.1968], ["O", 0.1156, 0.3374, 0.825], ["Zn", 0.9081, 0.8579, 0.8667], ["Sn", 0.8512, 0.61, 0.8915], ["Sn", 0.6818, 0.8786, 0.6522], ["O", 0.7406, 0.5571, 0.2624], ["O", 0.9677, 0.1129, 0.6555], ["O", 0.994, 0.3109, 0.5515], ["O", 0.2241, 0.8972, 0.3083], ["O", 0.4703, 0.5478, 0.9083], ["O", 0.1524, 0.148, 0.9401], ["O", 0.0033, 0.7651, 0.5571], ["O", 0.6881, 0.1878, 0.7531], ["O", 0.2881, 0.136, 0.1977], ["O", 0.8689, 0.0082, 0.9352], ["O", 0.654, 0.3675, 0.9689], ["O", 0.2188, 0.7069, 0.6891], ["O", 0.0535, 0.062, 0.1545], ["Sn", 0.563, 0.5996, 0.7648], ["O", 0.7763, 0.2383, 0.4495], ["Zn", 0.302, 0.6779, 0.8324], ["Zn", 0.0775, 0.2585, 0.6825], ["Zn", 0.4487, 0.3646, 0.6837], ["O", 0.0514, 0.4411, 0.0338], ["O", 0.7044, 0.3311, 0.2441], ["Zn", 0.0721, 0.9017, 0.2193], ["Zn", 0.4738, 0.3756, 0.954], ["O", 0.5998, 0.4351, 0.7266], ["O", 0.0822, 0.1643, 0.3859], ["O", 0.5701, 0.8598, 0.0105], ["O", 0.3967, 0.0348, 0.765], ["O", 0.6207, 0.9591, 0.794], ["O", 0.4438, 0.7608, 0.8544], ["O", 0.3987, 0.8647, 0.5142], ["O", 0.0515, 0.8647, 0.7743], ["O", 0.9174, 0.2282, 0.0851], ["Sn", 0.4116, 0.2559, 0.4561], ["Sn", 0.3145, 0.3249, 0.1589], ["O", 0.2267, 0.1842, 0.6845], ["O", 0.2252, 0.6392, 0.9741], ["Zn", 0.6282, 0.9253, 0.152], ["O", 0.912, 0.7471, 0.0013], ["Sn", 0.471, 0.7022, 0.5093], ["O", 0.0331, 0.5964, 0.8557], ["Sn", 0.0066, 0.9333, 0.6189], ["Sn", 0.3341, 0.8676, 0.1622], ["Zn", 0.458, 0.1247, 0.178], ["Sn", 0.8345, 0.1012, 0.7888], ["O", 0.6968, 0.7681, 0.1806], ["O", 0.4952, 0.5721, 0.3851], ["O", 0.1653, 0.953, 0.553], ["O", 0.8982, 0.9009, 0.1982], ["Sn", 0.2674, 0.2317, 0.8463], ["Zn", 0.2035, 0.0553, 0.0613], ["O", 0.8816, 0.2549, 0.8456], ["Zn", 0.5405, 0.1124, 0.694], ["Sn", 0.5871, 0.6591, 0.2679], ["O", 0.5934, 0.0004, 0.565]]}, "structure_after_r2scan": {"lattice_angstrom": [[11.534, 0.235, 0.108], [0.235, 11.511, -0.198], [0.108, -0.198, 11.592]], "sites_fractional": [["Sn", 0.0158, 0.4577, 0.4692], ["O", 0.4366, 0.7262, 0.1579], ["Sn", 0.1748, 0.4755, 0.9079], ["O", 0.3638, 0.3483, 0.3252], ["O", 0.329, 0.3957, 0.5527], ["O", 0.176, 0.8523, 0.0886], ["O", 0.5709, 0.5546, 0.1197], ["Sn", 0.1023, 0.4898, 0.1959], ["O", 0.5658, 0.7899, 0.3897], ["Sn", 0.5316, 0.6842, 0.0044], ["O", 0.8312, 0.4789, 0.7804], ["O", 0.9536, 0.3862, 0.3076], ["O", 0.2907, 0.4893, 0.7725], ["O", 0.6004, 0.7303, 0.6441], ["Zn", 0.2918, 0.0274, 0.6235], ["O", 0.8547, 0.5219, 0.4902], ["O", 0.6731, 0.6563, 0.8893], ["O", 0.088, 0.5357, 0.6084], ["O", 0.4431, 0.2591, 0.817], ["O", 0.0304, 0.6483, 0.1726], ["O", 0.6992, 0.0783, 0.1399], ["O", 0.8292, 0.9524, 0.7066], ["O", 0.3528, 0.0893, 0.4587], ["O", 0.4719, 0.261, 0.0983], ["O", 0.8271, 0.5431, 0.0513], ["Sn", 0.857, 0.6866, 0.1686], ["Zn", 0.0913, 0.7169, 0.0257], ["O", 0.8681, 0.7216, 0.7613], ["Sn", 0.2643, 0.5505, 0.6115], ["Sn", 0.731, 0.3529, 0.81], ["Zn", 0.021, 0.2759, 0.9582], ["O", 0.1365, 0.5149, 0.3668], ["Zn", 0.3286, 0.5225, 0.3429], ["O", 0.7674, 0.8254, 0.5168], ["O", 0.2788, 0.4966, 0.1806], ["O", 0.8724, 0.1274, 0.2846], ["Sn", 0.7, 0.1697, 0.3075], ["Zn", 0.2315, 0.82, 0.4677], ["O", 0.5113, 0.2455, 0.5859], ["O", 0.8794, 0.7336, 0.3374], ["O", 0.5303, 0.1598, 0.3439], ["Sn", 0.7072, 0.4393, 0.1164], ["Sn", 0.9295, 0.1673, 0.4821], ["O", 0.2953, 0.351, 0.9781], ["Zn", 0.2234, 0.0748, 0.3496], ["O", 0.4697, 0.9563, 0.2428], ["O", 0.2967, 0.6567, 0.4683], ["O", 0.4387, 0.594, 0.6377], ["Zn", 0.8614, 0.684, 0.5023], ["O", 0.9279, 0.99, 0.4664], ["Sn", 0.0442, 0.692, 0.7117], ["O", 0.3622, 0.9751, 0.0285], ["O", 0.6813, 0.9925, 0.3482], ["Sn", 0.012, 0.2262, 0.234], ["Sn", 0.8227, 0.8954, 0.3677], ["Sn", 0.5059, 0.9728, 0.4184], ["Zn", 0.7855, 0.4247, 0.3696], ["Sn", 0.8744, 0.0598, 0.1063], ["Sn", 0.4638, 0.9309, 0.8858], ["O", 0.1461, 0.3154, 0.194], ["O", 0.1227, 0.3306, 0.8236], ["Zn", 0.902, 0.8581, 0.8698], ["Sn", 0.8553, 0.6077, 0.8896], ["Sn", 0.6759, 0.8861, 0.6537], ["O", 0.7444, 0.5584, 0.2607], ["O", 0.9681, 0.1152, 0.6558], ["O", 0.9942, 0.3135, 0.5539], ["O", 0.2225, 0.8996, 0.3084], ["O", 0.4722, 0.5494, 0.9066], ["O", 0.1548, 0.1446, 0.9373], ["O", 0.0037, 0.7633, 0.5582], ["O", 0.6947, 0.192, 0.7501], ["O", 0.2887, 0.1334, 0.1992], ["O", 0.8658, 0.0127, 0.9373], ["O", 0.6558, 0.3649, 0.9689], ["O", 0.2186, 0.7036, 0.6999], ["O", 0.053, 0.0622, 0.1508], ["Sn", 0.5626, 0.6048, 0.7619], ["O", 0.7734, 0.2429, 0.4548], ["Zn", 0.307, 0.6688, 0.8388], ["Zn", 0.0838, 0.2613, 0.6785], ["Zn", 0.4426, 0.3724, 0.6887], ["O", 0.0572, 0.44, 0.0323], ["O", 0.7005, 0.334, 0.2482], ["Zn", 0.0711, 0.9036, 0.2168], ["Zn", 0.476, 0.3667, 0.9527], ["O", 0.6003, 0.4368, 0.7252], ["O", 0.0785, 0.1647, 0.3832], ["O", 0.5675, 0.8585, 0.0083], ["O", 0.3708, 0.0367, 0.7838], ["O", 0.6058, 0.9706, 0.7948], ["O", 0.4437, 0.7596, 0.8514], ["O", 0.3938, 0.8689, 0.5178], ["O", 0.0451, 0.8679, 0.7737], ["O", 0.9144, 0.2332, 0.0881], ["Sn", 0.4094, 0.2573, 0.457], ["Sn", 0.316, 0.3181, 0.1568], ["O", 0.2342, 0.1831, 0.6732], ["O", 0.2268, 0.6283, 0.975], ["Zn", 0.6305, 0.9252, 0.1479], ["O", 0.9095, 0.7461, 0.0021], ["Sn", 0.4705, 0.7047, 0.5102], ["O", 0.0367, 0.5923, 0.8527], ["Sn", 0.0033, 0.9331, 0.6184], ["Sn", 0.3332, 0.8689, 0.1646], ["Zn", 0.461, 0.1185, 0.1812], ["Sn", 0.8405, 0.1058, 0.7919], ["O", 0.6937, 0.766, 0.1752], ["O", 0.4981, 0.574, 0.3819], ["O", 0.1615, 0.9513, 0.5531], ["O", 0.8984, 0.903, 0.1994], ["Sn", 0.277, 0.2097, 0.839], ["Zn", 0.2037, 0.057, 0.0605], ["O", 0.8842, 0.2583, 0.8521], ["Zn", 0.5375, 0.1293, 0.7048], ["Sn", 0.5871, 0.66, 0.2654], ["O", 0.5811, 0.0049, 0.5702]]}, "run_times": ["r²SCAN and HSE06 on the channel's crystal in our DFT code (8 atoms): 26 s on 16 vCPUs (Intel Xeon).", "melt, quench and vibrations of the glass with PET-MAD, 6 runs (117 atoms): 1,052 to 2,542 s each on 4 vCPUs (AMD EPYC, Intel Xeon).", "r²SCAN relaxation of the glass in our DFT code, 6 runs (117 atoms): 129 to 874 s each on 16 vCPUs (AMD EPYC, Intel Xeon).", "levels of the glass in our DFT code, once with HSE06 and twice with dielectric-dependent PBE0, 6 runs (117 atoms): 450 to 841 s each on 16 vCPUs (AMD EPYC, Intel Xeon).", "melt and quench of the insulator on the channel with PET-MAD, 10 runs (234 atoms): 573 to 1,590 s each on 16 vCPUs (AMD EPYC, Intel Xeon).", "r²SCAN relaxation of the stack in our DFT code, 10 runs (234 atoms): 119 to 229 s each on 16 vCPUs (AMD EPYC, Intel Xeon)."]}